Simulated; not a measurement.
{"formula": "FeIr3", "space_group": "I4/mmm", "property": "plasma frequency and Fermi velocity", "method": {"name": "r²SCAN", "program": "The DFT code and BoltzTraP2 26.3.1", "known_error": "In our tests on 28 metals, its plasma frequencies missed the measured ones by 13% in the median and were mostly too high, most of all in the magnets Fe and FeSn, at 1.7 and 2.6 times the measured."}, "notes": ["BoltzTraP2 interpolated the bands from 851 irreducible k-points. The sums over the Fermi surface are at 300 K, without spin–orbit coupling. The plasma frequency is Drude's, unscreened. All electrons are taken to have one mean free path λ, which isn't calculated. Correlations that make electrons heavier are left out.", "These are the figures of the magnetic order that is given, and can change much with that order.", "The remaining notes are on the crystal's structure and ground state.", "r²SCAN puts the magnetic metals Cr, Fe and Co too low in energy beside many of their compounds, so one that has been made can seem unstable, most of all where that element is among its competing phases.", "r²SCAN can give a metal moments that are too large, or that the real one lacks, and can choose the wrong order."], "caution": "The crystal's structure or ground state is in some doubt; see the notes after the results.", "structure": {"cell": {"a": 3.813, "c": 7.587}, "sites": [["Fe", "2a", 0, 0, 0], ["Ir", "2b", 0, 0, 0.5], ["Ir", "4d", 0, 0.5, 0.25]], "relaxed_in": "r²SCAN", "starting_structure": "a calculated one from the Materials Project"}, "values": {"plasma_frequency_eV": 5.43, "rms_fermi_velocity_1e5_m_per_s": 5.05, "resistivity_times_mean_free_path_1e-16_ohm_m2": 9.28, "lowest_plasma_frequency_eV": 4.61, "highest_plasma_frequency_eV": 5.8, "resistivity_times_mean_free_path_along_best_axis_1e-16_ohm_m2": 8.71, "resistivity_times_mean_free_path_along_worst_axis_1e-16_ohm_m2": 10.7, "spin_polarisation_of_current_percent": 18}, "ground_state": {"method": "r²SCAN", "program": "dft", "energy_above_hull_meV_per_atom": 16, "magnetic_order": "ferromagnetic"}, "notes_on_the_results": {"notes": ["The plasma frequency is 5.80 eV in the ab plane and 4.61 along c, with a root mean square of 5.43.", "The resistivity times λ is 8.71 × 10⁻¹⁶ Ω m² in the ab plane and 10.7 along c, with a harmonic mean of 9.28.", "The mean plasma frequency is 4.18 eV for the majority spin and 3.47 eV for the minority spin, which add in squares. In these sums the two spins have 0.30 and 0.31 states per eV and atom, with root-mean-square velocities of 5.55 and 4.51 × 10⁵ m/s. With one relaxation time, the current's spin polarisation is 18%, in favour of the majority spin.", "The remaining notes are on the crystal's structure and ground state.", "A non-collinear magnetic order, of which none was calculated, is likely to be lower."]}, "run_times": {"this_property": ["r²SCAN single point with band energies, 5 runs (4 atoms, 4,800 k-points, spin-polarised): from 10 s (bands at 301 k-points) to 16 s (bands at 320 k-points) on 16 vCPUs (AMD EPYC), summing to 63 s.", "BoltzTraP2, band interpolation and Boltzmann transport, 3 runs (4 atoms, 10 bands): from 14 s (163 irreducible k-points) to 24 s (851 irreducible k-points) on 4 vCPUs (AMD EPYC), summing to 52 s.", "Together these used 20 vCPU-minutes."]}}